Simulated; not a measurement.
{"formula": "CsBaYCl6", "space_group": "P-31c", "property": "refractive index and optical absorption", "method": {"name": "r²SCAN+rVV10 by independent particles, moved to HSE06's gap, without excitons, local fields, phonons or spin–orbit coupling", "program": "dft", "known_error": "In our tests on 54 crystals with direct gaps over 1.2 eV, it missed the refractive index measured below the gap by 3% on average, while Abbe numbers were about a quarter too high, and absorption near the edge was often only half the measured."}, "notes": ["The onsets rest on HSE06's gap, which is too narrow in such halides, and leave out excitons, which lower a real edge and so take back part of that error. In our tests on five, that gap lay from 1.5 eV under the measured edge of absorption to 0.3 above it.", "The remaining notes are on the crystal's structure and ground state.", "The gap of a halide in r²SCAN+rVV10 is typically 25 to 35% too narrow, by our tests."], "values": {"refractive_index_at_long_wavelengths": 1.61, "electronic_permittivity": 2.58, "refractive_index_at_589_nm": 1.63, "refractive_index_at_589_nm_by_polarisation": {"across c": 1.64, "along c": 1.61}, "birefringence_at_long_wavelengths": 0.022, "birefringence_at_589_nm": 0.023, "abbe_number": 44, "onset_of_direct_absorption_at_1_per_μm_eV": 6.88, "onset_above_band_gap_eV": 0.03, "onset_of_direct_absorption_at_10_per_μm_eV": 6.97, "direct_absorption_at_589_nm_per_μm": 0, "efficiency_of_an_ideal_solar_cell_0.5_μm_thick_by_direct_absorption_percent": 0.0}, "structure": {"cell": {"a": 7.693, "c": 13.151}, "sites": [["Cs", "2b", 0, 0, 0], ["Ba", "2c", "1/3", "2/3", 0.25], ["Y", "2d", "2/3", "1/3", 0.25], ["Cl", "12i", 0.0403, 0.3988, 0.6345]], "relaxed_in": "r²SCAN+rVV10", "starting_structure": "a calculated one from the Alexandria database"}, "ground_state": {"method": "r²SCAN+rVV10", "program": "dft", "energy_above_hull_meV_per_atom": 88, "magnetic_order": "none"}, "notes_on_the_results": {"notes": ["Every transition is moved up by 0.92 eV, which makes the least direct gap 6.85 eV, as in HSE06. That is also its band gap, to within 0.02 eV.", "The transition across r²SCAN+rVV10's least direct gap, at M, is weak: its Kane energy 2|p|²/m is 0.07 eV, as a mean over polarisations (0.00 across c and 0.20 along c). The first transition at that point whose mean Kane energy is 1 eV or more lies 0.25 eV higher.", "The polarisations' onsets lie close together: their spread, from where one reaches 1 per μm to where all do, is 0.03 eV.", "Up to 14 eV, the mean ε₂, smoothed by 0.1 eV, has peaks of 4.3 at 7.3 eV, 3.7 at 9.2 eV, 3.8 at 10.1 eV and 2.1 at 13.3 eV."]}, "run_times": {"this_property": ["HSE06 single point with band energies (18 atoms, 12 k-points, bands at 2 k-points): 35 s on 16 vCPUs (Intel Xeon).", "r²SCAN+rVV10 single point with independent-particle optics (18 atoms, 48 k-points, 216 bands, k·p interpolation between the k-points): 2.3 min on 4 vCPUs (Intel Xeon).", "r²SCAN+rVV10 single point with independent-particle optics (18 atoms, 48 k-points, 1 k-point for the optics, 88 empty bands): 85 s on 4 vCPUs (Intel Xeon).", "Together these used 24 vCPU-minutes."]}}